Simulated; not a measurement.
{"formula": "Mn2Se3S", "space_group": "P-3m1", "property": "relaxed structure and formation energy", "method": {"name": "r²SCAN+rVV10", "program": "dft", "known_error": "On layered crystals in our tests, it missed measured formation enthalpies by 0.08 eV per atom and volumes by 1.9% on average. Its competing phases and elements may have used any of our builds. Put on one zero, their energies agreed within 0.13 meV per atom in nine of ten, but about one magnetic run in fifty ended in another state."}, "notes": ["A learned potential took the relaxation's first steps, and DFT finished it. No distortion of lower symmetry was looked for, except any that an order of spins or orbitals brings, so the crystal may be unstable against one.", "The hull is built from a list of measured and predicted phases of these elements, in the same method. Most of those were relaxed by a learned potential and then loosely by DFT, which in a few left the potential's cell as it was.", "In our tests the cohesive energies of 22 transition metals missed by 0.4 eV per atom on average, and a compound carries its elements' errors in proportion.", "The states at the Fermi level are averaged over about 0.1 eV.", "A label such as Mn1 counts that element's sites, in the structure's order.", "Our list of phases has no other structure of this formula, so none was compared.", "Without a U, r²SCAN+rVV10 can turn an insulating sulfide or selenide with moments into a metal, as r²SCAN did GaV₄S₈ in our tests, though most such metals had no gap in HSE06 either.", "r²SCAN+rVV10 can give a metal moments that are too large, or that the real one lacks, and can choose the wrong order.", "r²SCAN's large moments on Mn made several metals' volumes over 5% too large in our tests."], "structure": {"cell": {"a": 7.032, "c": 5.668}, "sites": [["Mn", "1a", 0, 0, 0], ["Mn", "3e", 0.5, 0, 0], ["Se", "6i", 0.1656, 0.8344, 0.2509], ["S", "2d", "1/3", "2/3", 0.7878]], "relaxed_in": "r²SCAN+rVV10", "before_relaxation": {"source": "a calculated one from the Alexandria database", "space_group": "P-3m1", "cell": {"a": 6.882, "c": 6.634}, "sites": [["Mn", "1a", 0, 0, 0], ["Mn", "3e", 0.5, 0, 0], ["Se", "6i", 0.166, 0.834, 0.2218], ["S", "2d", "1/3", "2/3", 0.8135]]}}, "values": {"formation_energy_eV_per_atom": -0.709, "energy_above_hull_meV_per_atom": 5, "cohesive_energy_eV_per_atom": 3.73, "band_gap_eV": 0.0, "states_at_fermi_level_per_eV_per_atom": 0.24, "unenhanced_sommerfeld_coefficient_mJ_per_K2_per_mol_of_atoms": 0.57, "density_g_per_cm3": 5.18, "volume_Å3_per_atom": 20.23, "magnetic_order": "ferromagnetic", "kind_of_order_is_decided_in_this_method": true, "net_moment_μB_per_formula_unit": 6.02, "dimensions_of_bonding": 2, "is_polar": false, "nearest_neighbours_Å": {"Mn–S": 2.36, "Mn–Se": 2.47}, "neighbours": {"Mn1": "6 Se at 2.47 Å [MnSe₆ octahedron]", "Mn2": "2 S at 2.36 Å and 4 Se at 2.48 Å [MnS₂Se₄ octahedron, angles 87 to 93°]", "Se": "3 Mn (1 at 2.47 and 2 at 2.48 Å)", "S": "3 Mn at 2.36 Å"}, "shortest_distances_of_other_pairs_Å": {"Mn–Mn": 3.52}, "lowest_mixture_of_other_formulas": [{"formula": "MnSe2", "space_group": "P-3m1", "share_of_atoms": 0.75, "formation_energy_eV_per_atom": -0.685, "structure_is_by_analogy": true}, {"formula": "MnS2", "space_group": "P-3m1", "share_of_atoms": 0.25, "formation_energy_eV_per_atom": -0.8, "structure_is_by_analogy": true}], "energy_above_that_mixture_meV_per_atom": 5}, "notes_on_the_results": {"notes": ["Through its 6 Se, Mn1 shares edges with 6 Mn. Through its 4 Se and 2 S, Mn2 shares edges with 6 Mn.", "The strongest bonds, judged by their lengths, form layers, and the shortest contact between those is Se–Se at 3.47 Å.", "The formation energy is relative to antiferromagnetic δ-Mn (lower in r²SCAN+rVV10 than its usual form), trigonal Se and orthorhombic S₈.", "The MnSe₂ in the mixture lies 50 meV per atom below a measured form, which is in space group Pa-3 (COD 1010097).", "Its electrons could fill whole bands, but these overlap the next by at least 0.71 eV."]}, "run_times": {"relaxation_and_ground_state": ["The learned potential PET-OMat, first guess at the structure, which DFT may not use (12 atoms): 10 s on 4 vCPUs (AMD EPYC).", "r²SCAN+rVV10 single point (12 atoms, 48 k-points, spin-polarised): 15 s on 4 vCPUs (AMD EPYC).", "r²SCAN+rVV10 single point, 19 runs (spin-polarised): from 8 s (12 atoms, 243 k-points, light settings) to 33 s (24 atoms, 126 k-points, light settings) on 16 vCPUs (AMD EPYC), summing to 4.5 min.", "r²SCAN+rVV10 relaxation, 9 runs (spin-polarised): from 21 s (12 atoms, 189 k-points, 7 steps) to 85 s (24 atoms, 240 k-points, 2 steps) on 16 vCPUs (AMD EPYC), summing to 6.5 min.", "r²SCAN+rVV10 single point with band energies, 4 runs (12 atoms, 480 k-points, spin-polarised): from 16 s (bands at 4 k-points) to 51 s (bands at 439 k-points) on 16 vCPUs (AMD EPYC), summing to 2.1 min.", "Together these used 3.5 vCPU-hours."]}}